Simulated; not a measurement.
{"formula": "K5LiBr6", "space_group": "C2/m", "property": "relaxed structure and formation energy", "method": {"name": "r²SCAN+rVV10", "program": "dft"}, "notes": ["A learned potential took the relaxation's first steps, and DFT finished it. No distortion of lower symmetry was looked for, except any that an order of spins or orbitals brings, so the crystal may be unstable against one.", "The hull is built from a list of measured and predicted phases of these elements, in the same method. Most of those were relaxed by a learned potential and then loosely by DFT, which in a few left the potential's cell as it was.", "A label such as K1 counts that element's sites, in the structure's order.", "The formation energy is relative to bcc K, bcc Li and solid Br₂.", "Our list of phases has no other structure of this formula, so none was compared.", "The gap of a halide in r²SCAN+rVV10 is typically 25 to 35% too narrow, by our tests."], "structure": {"cell": {"a": 7.828, "b": 13.55, "c": 7.802, "beta": 109.62}, "sites": [["K", "2a", 0, 0, 0], ["K", "4g", 0, 0.3279, 0], ["K", "4h", 0, 0.1653, 0.5], ["Li", "2d", 0, 0.5, 0.5], ["Br", "4i", 0.2733, 0, 0.7342], ["Br", "8j", 0.2323, 0.3454, 0.7342]], "relaxed_in": "r²SCAN+rVV10", "before_relaxation": {"source": "a calculated one from the Alexandria database", "space_group": "C2/m", "cell": {"a": 7.979, "b": 13.913, "c": 7.958, "beta": 109.4}, "sites": [["K", "2a", 0, 0, 0], ["K", "4g", 0, 0.331, 0], ["K", "4h", 0, 0.1672, 0.5], ["Li", "2d", 0, 0.5, 0.5], ["Br", "4i", 0.2821, 0, 0.7199], ["Br", "8j", 0.2385, 0.3432, 0.7406]]}}, "values": {"formation_energy_eV_per_atom": -1.905, "energy_above_hull_meV_per_atom": 34, "cohesive_energy_eV_per_atom": 3.17, "band_gap_eV": 4.97, "gap_is_direct": true, "least_direct_gap_eV": 4.97, "density_g_per_cm3": 2.91, "volume_Å3_per_atom": 32.48, "magnetic_order": "none", "dimensions_of_bonding": 3, "is_polar": false, "nearest_neighbours_Å": {"Li–Br": 2.94, "K–Br": 3.19}, "neighbours": {"K1": "6 Br (4 at 3.19 and 2 at 3.44 Å) [KBr₆ octahedron, angles 82 to 98°]", "K2": "6 Br (2 at 3.19, 2 at 3.23 and 2 at 3.36 Å) [KBr₆ octahedron, angles 81 to 95°]", "K3": "6 Br (4 at 3.21 and 2 at 3.22 Å) [KBr₆ octahedron, angles 81 to 95°]", "Li": "6 Br (2 at 2.94 and 4 at 2.97 Å) [LiBr₆ octahedron]", "Br1": "1 Li at 2.94 Å and 5 K (2 at 3.21, 2 at 3.23 and 1 at 3.44 Å)", "Br2": "1 Li at 2.97 Å and 5 K at 3.19 to 3.36 Å"}, "lowest_mixture_of_other_formulas": [{"formula": "KBr", "space_group": "Fm-3m", "share_of_atoms": 0.833, "formation_energy_eV_per_atom": -1.979, "structure_is_from": "the Materials Project"}, {"formula": "LiBr", "space_group": "Fm-3m", "share_of_atoms": 0.167, "formation_energy_eV_per_atom": -1.736, "structure_is_from": "the Materials Project"}], "energy_above_that_mixture_meV_per_atom": 34}, "notes_on_the_results": {"notes": ["The relaxed crystal is itself among the listed phases, one from Alexandria.", "No moments survive from a start with parallel spins.", "The band gap is direct, at Γ."], "on_the_method": {"known_error": "On compounds with a large volume per atom in our tests, it missed measured formation enthalpies by 0.06 eV per atom and volumes by 1.7% on average. Its competing phases and elements may have used any of our builds. Put on one zero, their energies agreed within 0.13 meV per atom in nine of ten, but about one magnetic run in fifty ended in another state."}}, "run_times": {"relaxation_and_ground_state": ["The learned potential PET-MAD, first guess at the structure, which DFT may not use (12 atoms): 10 s on 4 vCPUs (Intel Xeon).", "r²SCAN+rVV10 single point (12 atoms, 3×3×3 k-mesh, spin-polarised): 11 s on 4 vCPUs (Intel Xeon).", "r²SCAN+rVV10 relaxation, 3 runs (12 atoms): from 5 s to 12 s (both of those: 3×3×3 k-mesh, 4 steps) on 16 vCPUs, summing to 28 s.", "r²SCAN+rVV10 single point with band energies (12 atoms, 3×3×3 k-mesh, bands at 80 k-points): 7 s on 16 vCPUs (Intel Xeon).", "r²SCAN+rVV10 single point with band energies (12 atoms, 3×3×3 k-mesh, bands at 5 k-points): 9 s on 4 vCPUs (Intel Xeon).", "Together these used 11 vCPU-minutes."]}}